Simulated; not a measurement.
{"formula": "Y2BC", "space_group": "C2/m", "property": "one free layer's structure and bands, and the energy to peel it off the crystal", "method": {"name": "r²SCAN+rVV10", "program": "dft", "known_error": "Layers with moments or a Hubbard U are all but untested against measurement, and in our tests of r²SCAN+rVV10 on others its exfoliation energies lay within the wide scatter of measurements for three crystals and 35% under the one measurement for a fourth, and of gapless layers only graphene has been compared, whose work function it put 0.3 eV too low."}, "notes": ["The layer's values leave out spin–orbit coupling.", "r²SCAN can give a metal moments that the real one lacks, so the layer's may be false, and so may the bands that it has with them.", "The layer was relaxed with about 14 Å of vacuum between its images, keeping its symmetry, and wasn't tested for distortions or unstable vibrations. Its cell is converged to about 0.3% by its stress, with any steps made between relaxations in fixed cells.", "The space group and the ground state are the bulk crystal's, as are the sizes of the errors in the later notes, though their warnings about the method hold for the layer too."], "caution": "Some of these results are doubtful; see the notes after them.", "structure": {"free_layer": {"layer_group_in_its_standard_setting": "c2/m11", "cell": {"a": 3.52, "b": 7.212, "gamma": 104.13}, "columns": ["element", "x", "y", "height_Å"], "atoms": [["Y", 0.5651, 0.1303, -1.541], ["Y", 0.3043, 0.6085, -1.257], ["Y", 0.6957, 0.3915, 1.257], ["Y", 0.4349, 0.8697, 1.541], ["B", 0.945, 0.8901, -0.368], ["B", 0.055, 0.1099, 0.368], ["C", 0.1522, 0.3043, -0.336], ["C", 0.8478, 0.6957, 0.336]], "relaxed_in": "r²SCAN+rVV10"}, "bulk_crystal": {"cell": {"a": 12.222, "b": 3.525, "c": 9.186, "beta": 130.09}, "sites": [["Y", "4i", 0.0628, 0, 0.3601], ["Y", "4i", 0.2993, 0, 0.8875], ["B", "4i", 0.4192, 0, 0.3905], ["C", "4i", 0.3739, 0, 0.1954]], "relaxed_in": "r²SCAN+rVV10", "starting_structure": "a guess, made by putting other elements into another crystal's structure, and relaxing or resizing it with learned potentials"}}, "values": {"exfoliation_energy_meV_per_Å2": 106.1, "exfoliation_energy_meV_per_atom": 329, "layer_band_gap_eV": 0.0, "layer_states_at_fermi_level_per_eV_per_atom": 0.61, "layer_work_function_eV": 3.34, "layer_magnetic_order": "ferromagnetic", "layer_net_moment_μB_per_formula_unit": 0.89, "layer_thickness_between_outermost_nuclei_Å": 3.08, "layer_strain_when_freed_percent": {"least": -0.5, "greatest": -0.1}, "layer_spacing_in_the_crystal_Å": 6.11, "shortest_contact_between_layers_Å": 3.91}, "ground_state": {"method": "r²SCAN+rVV10", "program": "dft", "energy_above_hull_meV_per_atom": 9, "magnetic_order": "none", "kind_of_order_is_decided_in_this_method": false}, "notes_on_the_results": {"notes": ["Unlike the crystal, the free layer has moments, from a start with parallel spins, which alone was tried.", "The shortest contact between the crystal's layers is Y–Y, which may be partly a chemical bond, unlike those in the van der Waals crystals of our tests.", "The remaining notes are on the crystal's structure and ground state.", "The magnetic order is undecided, since the lowest states are too close to rank with confidence."]}, "run_times": {"this_property": ["r²SCAN+rVV10 single point, 12 runs (8 atoms): from 10 s (128 k-points, cell with vacuum) to 28 s (1,408 k-points) on 16 vCPUs (AMD EPYC), summing to 4.5 min.", "r²SCAN+rVV10 relaxation in a fixed cell, 4 runs (8 atoms, 128 k-points, spin-polarised, cell with vacuum): from 26 s (4 steps) to 37 s (5 steps) on 16 vCPUs (AMD EPYC), summing to 2.1 min.", "r²SCAN+rVV10 single point with band energies (8 atoms, 128 k-points, bands at 164 k-points, spin-polarised, cell with vacuum): 31 s on 16 vCPUs (AMD EPYC).", "Together these used 1.9 vCPU-hours."]}}